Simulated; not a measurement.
{"step": "Al(CH3)3I* → Al(CH3)3* + I*", "face": "D0₂₃-ZrAl₃(110)", "about": "Part of a network of reactions for the thermal atomic layer deposition of ZrAl3 on itself. The slab was cut from the crystal at rev-vdW-DF2's lattice (a = 4.007, c = 17.296 Å), and is 8.6 Å thick, with its lowest 57% of atoms held and Al outermost. In rev-vdW-DF2 it had the lowest surface energy of 26 endings of 5 low-index faces that aren't polar, each in its smallest cell, at chemical potentials midway between those of the film's equilibria with its two neighbouring solids. In rev-vdW-DF2's tests of this slab with Cl, CO and an adatom, a finer k-mesh than the energies' moved an energy of adsorption by up to 0.03 eV (1.9%), a wider cell (where the site was the same) by 0.01 eV (0.7%), and more held layers by 0.05 eV (3.6%), where the percentages are of those energies' mean size. The film is taken to be this form of the crystal, though it may grow in another, or be amorphous.", "method": "Plane-wave PAW DFT in our DFT code. rev-vdW-DF2 made the structures and vibrations, from starts that learned potentials proposed, and r²SCAN+rVV10, optB88-vdW and RPBE are single points on those structures. optB88-vdW is close kin to rev-vdW-DF2, so their agreement shows little, and RPBE has no dispersion, so it binds large fragments too weakly. A star marks what is adsorbed. Each fragment is alone in its cell on a clean face, where a film that grows is crowded and rough. Energies are electronic, with no zero-point energy unless they say so. The slab is Al66Zr18, with its lowest 48 atoms held, in a cell of 1.47 nm² by 27.5 Å, with a dipole correction. Its k-mesh is 2×2 shifted for structures and 3×3 shifted for energies, which are extrapolated from a Gaussian smearing of 0.2 eV. Each energy had a search for lower electronic states. rev-vdW-DF2's also tested for a magnet, and the other methods have spin only where it found one. Wavenumbers are with the slab held still, so by the reduced mass the stretch of a bond to one of its atoms is too low, by up to about half where that atom is much the lighter. Reactants and products are each at their lowest found, and apart, from runs that aren't among those timed here. For a metal complex that any cycle doses, a whole silane, H2, O2, O3 and N2O, that is only among the forms in which it lands from the gas. Atoms count as bonded within 1.22 times the sum of their covalent radii plus 0.1 Å, and hollows of different stacking aren't told apart.", "search": "The learned potential PET-MAD began 36 scans and 80 guesses with the bonds half made, and refined the lowest, which it also tried at 24 other places. Another learned potential climbed from 32 copies of the lowest tops. DFT tried 4 of the lowest paths, and a lower one may exist. Moves between sites and conformers are taken to be faster than the step. One calculator jumped between all these structures, which is the likely cause of any warning on its trajectory's energy.", "known_errors": ["Against 15 barriers of small molecules on Ru, Rh, Ir and NiAl, derived from measurements (three are those of functionals that match molecular beams, one of them RPBE), the mean absolute error was 0.41 eV (46% of the mean size) in rev-vdW-DF2, 0.50 (55%) in r²SCAN+rVV10, 0.35 (39%) in optB88-vdW and 0.16 (18%) in RPBE. On average rev-vdW-DF2 put the 7 from the gas 0.56 eV (77%) too low, the 5 splittings on the surface 0.29 eV (31%) too low and the 3 recombinations 0.28 eV (22%) too high. In rev-vdW-DF2, 29 differences between them of over 0.2 eV (0.87 on average) were 58% off, and 86% had the right sign. So rev-vdW-DF2 missed our pass mark (0.2 eV and 25%, with differences under 50% off and 85% right in sign). RPBE met it. Trends between faces are barely tested. No measured case had a halogen, a precursor or a large ligand, or was on Mo or a silicide.", "In all 26 whole reactions that were checked against tabulated enthalpies (of metal halides, carbonyls and RuO₄), all four methods put the way from the gaseous precursor to the film too far uphill, by a mean 1.6 to 1.9 eV a molecule (47% to 57% of the mean size). Their spread doesn't show this error, and how it's shared among the steps is unknown.", "A random 162 steps were searched again on PET-MAD alone, about three times as hard and from another seed. In rev-vdW-DF2 its top was over 0.1 eV lower (about 14% of a typical barrier) in 24, and that much higher in 11. Only 10 of the lower ones were converged saddles that lead to the products, and those were at most 0.5 eV lower.", "As a test of the program alone, VASP made r²SCAN+rVV10 single points on the same structures for 1099 steps of smaller fragments without spin. Its barriers differed from our DFT code's by a mean 0.004 eV (0.6% of their mean size), and by at most 0.03."], "outcome": "On the lowest proposed path DFT couldn't converge this step's saddle, so the barrier is only an estimate, which may be too high or too low. The top is no stationary point: DFT relaxed it with its reacting coordinates held where PET-MAD's path was highest, and with springs on any other bond within the adsorbate that was about to part. ", "reaction_energy_eV": {"rev-vdW-DF2": -0.69, "r²SCAN+rVV10": -0.88, "optB88-vdW": -0.55, "RPBE": -0.44, "range": "0.44 eV, 69% of their mean size (0.33 eV without RPBE)", "signs": "agree"}, "in_rev-vdW-DF2": {"apart": {"Al(CH3)3I*": "I to 2 Al", "Al(CH3)3*": "Al to 2 Al and 1 Zr; C to 1 Al (×2)", "I*": "I to 2 Al"}, "at_the_top": {"bonds_to_the_slab_Å": {"I14–Al(s)": [2.77, 2.8]}, "own_bonds_Å": {"Al1–C2": 1.96, "Al1–C6": 1.97, "Al1–C10": 1.97}, "bader_charge_e": -0.79, "bader_charges_e": {"Al1": 2.25, "C2": -0.73, "C6": -0.73, "C10": -0.73, "I14": -0.72}, "work_function_eV": {"clean": 4.21, "with_it": 4.26}, "largest_move_of_a_slab_atom_Å": 0.13, "wavenumbers_cm-1": "29i 5 30 39 45 49 54 60 69 106 112 125 165 168 175 500 536 550 566 619 629 685 724 727 1150 1173 1183 1380 1389 1392 1397 1402 1404 2895 2902 2920 2959 2965 2983 2985 2990 3014", "structure_Å": "Al1 0.00 0.00 3.75; C2 1.22 -0.43 5.23; H3 0.63 -0.61 6.14; H4 1.94 0.36 5.45; H5 1.78 -1.36 5.04; C6 -1.28 -1.39 3.17; H7 -2.05 -1.50 3.96; H8 -0.82 -2.38 3.05; H9 -1.81 -1.15 2.24; C10 -0.17 1.84 3.05; H11 -1.16 2.04 2.62; H12 0.03 2.62 3.81; H13 0.59 1.99 2.25; I14 3.57 0.26 2.36; Al(s) 2.52 -0.81 0.03; Al(s) 4.65 1.37 0.04"}}, "run_times": ["a search for a fragment's poses with the learned potential PET-MAD (98 atoms): 662 s on 16 vCPUs (AMD EPYC).", "a search for a step's saddles with the learned potential PET-MAD (98 atoms): 2,499 s on 16 vCPUs (AMD EPYC).", "rev-vdW-DF2 search for a saddle and its ends in our DFT code, with the learned potential PET-MAD choosing the steps (98 atoms): 1,740 s on 16 vCPUs (Intel Xeon).", "rev-vdW-DF2 relaxation of a slab in our DFT code (84 atoms): 34 s on 16 vCPUs (Intel Xeon).", "rev-vdW-DF2 single point on a slab in our DFT code, with a search for lower electronic states, 3 runs (84 to 98 atoms): 20 to 638 s each on 16 vCPUs (AMD EPYC, Intel Xeon).", "r²SCAN+rVV10 single point on a slab in our DFT code, with a search for lower electronic states, 2 runs (84 to 98 atoms): 112 to 188 s each on 16 vCPUs (AMD EPYC).", "optB88-vdW single point on a slab in our DFT code, with a search for lower electronic states, 2 runs (84 to 98 atoms): 71 to 99 s each on 16 vCPUs (AMD EPYC, Intel Xeon).", "RPBE single point on a slab in our DFT code, with a search for lower electronic states, 2 runs (84 to 98 atoms): 30 to 79 s each on 16 vCPUs (AMD EPYC, Intel Xeon).", "searches for saddles and their ends with a learned potential, and not DFT (98 atoms): 35 s on one shared H100.", "rev-vdW-DF2 force constants of an adsorbate by finite differences in our DFT code, 3 runs (98 atoms): 477 to 1,009 s each on 16 vCPUs (Intel Xeon)."]}